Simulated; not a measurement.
{"formula": "MnSi2", "space_group": "I4/mmm", "property": "magnetic ground state among collinear orders", "method": {"name": "r²SCAN", "program": "dft", "known_error": "On metals of V to Ni other than oxides and halides in our tests, it told rightly whether a magnet has a net moment or is an antiferromagnet in 82 of 96, made strong magnets' net moments 14% too large on average, and gave moments to 13 of 22 that have no magnetic order. Its competing phases and elements may have used any of our builds. Put on one zero, their energies agreed within 0.13 meV per atom in nine of ten, but about one magnetic run in fifty ended in another state."}, "notes": ["The moments are spins alone, and a site's is that within a sphere whose radius is about 0.4 of its atom's shortest bond.", "Plain r²SCAN's moments in the antiferromagnetic metals that we tested were about right where the measured ones are large, but 1 to 2 μB too high where those are about 2 μB or less. Plain r²SCAN also gives moments, small or large, to many metals that have no magnetic order."], "caution": "Some of these results are doubtful; see the notes after them.", "structure": {"cell": {"a": 3.092, "c": 7.302}, "sites": [["Mn", "2a", 0, 0, 0], ["Si", "4e", 0, 0, 0.3375]], "relaxed_in": "r²SCAN", "starting_structure": "a calculated one from the Alexandria database"}, "values": {"magnetic_order": "antiferromagnetic", "kind_of_order_is_decided_in_this_method": true, "net_moment_μB_per_formula_unit": 0.0, "site_moments_μB": {"Mn": [1.43, -1.43]}, "list_of_orders": [{"order": "the ground state's order (spins opposed in none of the Mn–Mn pairs at 3.08 Å and all at 4.25 Å)", "energy_meV_per_magnetic_atom": -21}, {"order": "spins opposed in none of the Mn–Mn pairs at 3.08 Å and half at 4.25 Å", "energy_meV_per_magnetic_atom": -5.0}, {"order": "parallel spins (1.1 μB on Mn)", "energy_meV_per_magnetic_atom": 0}, {"order": "spins opposed in half of the Mn–Mn pairs at 3.08 Å and 1/4 at 4.25 Å", "energy_meV_per_magnetic_atom": 64}, {"order": "spins opposed in all of the Mn–Mn pairs at 3.08 Å and half at 4.25 Å", "energy_meV_per_magnetic_atom": 152}]}, "ground_state": {"method": "r²SCAN", "program": "dft", "energy_above_hull_meV_per_atom": 39}, "notes_on_the_results": {"notes": ["By their coarse meshes of k-points, the list's energies can be several meV off.", "Spins are parallel out to 3.09 Å, and opposed in all of the Mn–Mn pairs at 4.26 Å and in none at 4.37 Å. The spins form alternating (001) layers, 3.7 Å apart.", "This is the lowest state found from 13 collinear starts. The list's distances and energies, per Mn, are from rougher runs with fewer k-points, on the structure relaxed from parallel spins. With the two compared states relaxed and with the full k-points, this state lies 19.3 meV per Mn below parallel spins. The list leaves out further states, from +68 up."]}}